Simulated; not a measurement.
{"formula": "Sr3CaPa2P6", "space_group": "C2/m", "property": "Bader charges", "method": {"name": "r²SCAN+rVV10, with Bader's analysis of the density", "program": "our DFT code", "known_error": "In our tests on over 100 crystals, our DFT code's and VASP's mean charges of an element differed by 0.01 e in the median, and by about 0.3 e at most, in perchlorates, where our DFT code's match a calculation with all the electrons."}, "notes": ["A Bader charge is not an oxidation state: in a salt it's usually smaller, and in an alloy it also counts how the atoms share the space.", "Our own script averages the atoms' charges, and gives any maximum of the density on a bond between two like atoms of a non-metal or metalloid to those atoms.", "The values leave out spin–orbit coupling.", "The remaining notes are on the crystal's structure and ground state.", "Few compounds of Pa have been made, so a missing competing phase is likelier than usual.", "The gap in r²SCAN+rVV10 is typically 20 to 30% too narrow, by our tests."], "values": {"mean_charges_e": {"Sr": 1.43, "Ca": 1.45, "Pa": 2.02, "P": -1.63}, "mean_basin_volumes_Å3": {"Sr": 19.3, "Ca": 13.9, "Pa": 20.5, "P": 33.1}}, "structure": {"cell": {"a": 7.214, "b": 12.493, "c": 7.317, "beta": 109.17}, "sites": [["Sr", "2a", 0, 0, 0], ["Sr", "4g", 0, 0.3378, 0], ["Ca", "2d", 0, 0.5, 0.5], ["Pa", "4h", 0, 0.1675, 0.5], ["P", "4i", 0.2204, 0, 0.7171], ["P", "8j", 0.249, 0.3238, 0.7175]], "relaxed_in": "r²SCAN+rVV10", "starting_structure": "a calculated one from the Alexandria database"}, "ground_state": {"method": "r²SCAN+rVV10", "program": "our DFT code", "energy_above_hull_meV_per_atom": 0, "magnetic_order": "none"}, "run_times": {"this_property": ["Our DFT code, r²SCAN+rVV10 single point with Bader charges (12 atoms, 5×5×5 k-mesh): 36 s on 16 vCPUs (Intel Xeon)."]}}